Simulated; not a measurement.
{"formula": "CsNO2", "space_group": "P3_121", "property": "relaxed structure and formation energy", "method": {"name": "r²SCAN", "program": "dft", "known_error": "On oxides and halides in our tests, it missed measured formation enthalpies by 0.07 eV per atom and volumes by 1% on average. Its competing phases and elements may have used one too. Put on one zero, their energies agreed within 0.13 meV per atom in nine of ten, but about one magnetic run in fifty ended in another state."}, "notes": ["A learned potential took the relaxation's first steps, and DFT finished it. No distortion of lower symmetry was looked for, except any that an order of spins or orbitals brings, so the crystal may be unstable against one.", "The hull is built from a list of measured and predicted phases of these elements, in the same method. Most of those were relaxed by a learned potential and then loosely by DFT, which in a few left the potential's cell as it was.", "The formation energy is relative to bcc Cs, N₂ molecules and O₂ molecules.", "The gap in r²SCAN is typically 20 to 30% too narrow, by our tests."], "values": {"formation_energy_eV_per_atom": -0.99, "energy_above_hull_meV_per_atom": 0, "cohesive_energy_eV_per_atom": 3.78, "band_gap_eV": 2.79, "gap_is_direct": false, "least_direct_gap_eV": 2.95, "density_g_per_cm3": 3.7, "volume_Å3_per_atom": 20.05, "magnetic_order": "none", "dimensions_of_bonding": 3, "is_polar": false, "nearest_neighbours_Å": {"N–O": 1.26, "Cs–O": 3.09}, "neighbours": {"Cs": "8 O at 3.09 to 3.47 Å and 2 N at 3.45 Å [4 more N at 3.76 to 3.82 Å]", "N": "2 O at 1.26 Å (115° apart) and 2 Cs at 3.45 Å", "O": "1 N at 1.26 Å and 4 Cs at 3.09 to 3.47 Å"}, "lowest_mixture_of_other_formulas": [{"formula": "CsNO3", "space_group": "P3_1", "share_of_atoms": 0.625, "formation_energy_eV_per_atom": -1.072}, {"formula": "CsNO", "space_group": "P2_1/c", "share_of_atoms": 0.375, "formation_energy_eV_per_atom": -0.845, "structure_is_by_analogy": true}], "energy_above_that_mixture_meV_per_atom": -3}, "measured": ["Measured on CsNO2 (cubic, Pm-3m): density 3.5 g/cm³.", "Measured on CsNO2 (Pm-3m): formation enthalpy -85 kcal/mol (298 K)."], "structure": {"cell": {"a": 5.934, "c": 7.889}, "sites": [["Cs", "3a", 0.303, 0, "1/3"], ["N", "3b", 0.3166, 0, "5/6"], ["O", "6c", 0.1087, 0.4847, 0.0524]], "relaxed_in": "r²SCAN", "before_relaxation": {"source": "a calculated one from the Materials Project", "space_group": "P3_121", "cell": {"a": 5.906, "c": 7.93}, "sites": [["Cs", "3a", 0.3033, 0, "1/3"], ["N", "3b", 0.3102, 0, "5/6"], ["O", "6c", 0.1045, 0.4774, 0.0502]]}}, "notes_on_the_results": {"notes": ["Another structure of this formula, one built by analogy with a form of KNO₂, in space group P2_1/c, lies 14 meV per atom above the crystal.", "The relaxed crystal is itself among the listed phases, one from the Materials Project, and the Materials Project or the COD lists a sample in its space group.", "No moments survive from a start with parallel spins.", "The band gap is indirect, from A to L. The least direct gap lies at a point near k = (0.31, 0.01, 0.33). Here k is in the reciprocal axes of the conventional cell."]}, "run_times": {"relaxation_and_ground_state": ["r²SCAN single point, 2 runs (12 atoms): 10 s (36 k-points, spin-polarised) and 19 s (240 k-points) on 4 vCPUs (AMD EPYC).", "r²SCAN relaxation (12 atoms, 36 k-points, 6 steps): 13 s on 4 vCPUs (AMD EPYC).", "r²SCAN single point with band energies, 3 runs (12 atoms, 36 k-points): from 13 s (bands at 28 k-points) to 20 s (bands at 40 k-points) on 4 vCPUs (AMD EPYC), summing to 46 s.", "Together these used 5.9 vCPU-minutes."]}}